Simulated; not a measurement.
{"formula": "CaLa2HfO6", "space_group": "P2_1/c", "property": "effective masses", "method": {"name": "r²SCAN without spin–orbit coupling or phonons, as the bare bands' conductivity masses, averaged over each edge's carriers at 300 K", "program": "The DFT code and BoltzTraP2 26.3.1"}, "notes": ["A carrier's mass is the harmonic mean over directions.", "The distance to the next band is the least at one k-point, among the states within 0.1 eV of the edge.", "Coordinates of k are in the reciprocal axes of the conventional cell.", "The remaining notes are on the crystal's structure and ground state.", "The gap in r²SCAN is typically 20 to 30% too narrow, by our tests."], "caution": "Some of these results are doubtful; see the notes after them.", "structure": {"cell": {"a": 5.784, "b": 6.003, "c": 10.135, "beta": 124.63}, "sites": [["Ca", "2a", 0, 0, 0], ["La", "4e", 0.2316, 0.0513, 0.7469], ["Hf", "2d", 0.5, 0, 0.5], ["O", "4e", 0.1504, 0.1834, 0.4423], ["O", "4e", 0.25, 0.7121, 0.4301], ["O", "4e", 0.3859, 0.0534, 0.2655]], "relaxed_in": "r²SCAN", "starting_structure": "a calculated one from the Open Quantum Materials Database"}, "values": {"electron_mass_mₑ": 3.1, "electron_masses_by_direction_mₑ": {"along b": 2.1, "at 12° from the normal to the ab plane": 2.6, "at 12° from a": 8.2}, "electron_density_of_states_mass_mₑ": 3.0, "effective_density_of_conduction_states_at_300_K_per_cm3": 1.3e+20, "conduction_bottom_at": "Γ", "distance_to_the_next_conduction_band_eV": 0.13, "hole_mass_mₑ": 4.0, "hole_masses_by_direction_mₑ": {"at 7° from a": 3.2, "along b": 4.4, "at 7° from the normal to the ab plane": 4.5}, "hole_density_of_states_mass_mₑ": 9.7, "effective_density_of_valence_states_at_300_K_per_cm3": 7.6e+20, "valence_top_at": "near k = (0.3, 0.1, −0.34)", "distance_to_the_next_valence_band_eV": 0.0}, "ground_state": {"method": "r²SCAN", "program": "dft", "energy_above_hull_meV_per_atom": 0, "magnetic_order": "none"}, "notes_on_the_results": {"notes": ["HSE06 puts the conduction bottom at zone-boundary point k = (0.5, 0, 0), so the electrons' masses may differ from these."], "on_the_method": {"known_error": "We have no test on bands as narrow as its electrons' and holes', whose masses depend strongly on the functional, and whose real carriers often hop as small polarons."}}, "run_times": {"this_property": ["r²SCAN single point with band energies, 5 runs (20 atoms, 36 k-points): from 14 s (bands at 63 k-points) to 37 s (bands at 320 k-points) on 16 vCPUs (AMD EPYC), summing to 2.1 min.", "r²SCAN single point with band energies (20 atoms, 36 k-points, bands at 1 k-point): 12 s on 4 vCPUs (AMD EPYC).", "BoltzTraP2, band interpolation and Boltzmann transport (20 atoms, 14 bands, 571 irreducible k-points): 7 s on 4 vCPUs (Intel Xeon).", "Together these used 36 vCPU-minutes."]}}